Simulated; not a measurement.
{"defect": "a vacancy of O", "place": "4.4 Å into the amorphous HfO₂ from interface 2, the lower (001) face of Ge under HfO₂", "stack": "HfO₂ on Ge(001)", "series": ["the O vacancy in a stack of HfO₂ on Ge(001), by its depth at interface 2, the lower (001) face of Ge under HfO₂"], "model": "The clean cell has 215 atoms and is 11.4 × 11.4 Å in the plane. It repeats 15 Å of Ge and 13 Å of amorphous HfO₂, with no vacuum. The cell is a periodic stack of 15 Å of Ge(001), at its own r²SCAN lattice in the plane, and 13 Å of amorphous HfO₂, of about 10.0 g/cm³. The channel's two faces have 24 Ge–O and 4 Ge–H bonds, and 2 Ge–Ge between their own atoms. The film has just enough oxygen to close every shell. The learned potentials NEP89 and PET-MAD melted the film and cooled it over about 160 ps, with restraints that kept the faces' chosen bonds, the layers and a small dipole, and kept it from crystallising. It was chosen from several such quenches for a clean gap and a weak field in the channel, in r²SCAN. r²SCAN made and undid 12 defects in it, to let it settle, and relaxed its atoms and its period. A real interface has many local structures, and this is only one model.", "method": "Plane-wave PAW DFT in our DFT code, with waves that fade out about a cutoff of 510 eV and end at 561, the one k-point (¼, ¼, ¼) and 0.01 eV of Gaussian smearing. The meta-GGA r²SCAN and the screened hybrid HSE06 each relaxed all the atoms, at a fixed lattice. The learned potential PET-MAD, which knows no charge, relaxed 34 starts near this site and proposed 6 forms. Rough neutral single points, and then the relaxed states' orbitals, suggested which charges could be stable with the Fermi level between about -1.6 and 2.5 eV on HSE06's scale below. No charge past ±4 was tried, nor past ±2 in a cell that differs from the clean one only by an O atom or an added H. r²SCAN relaxed the likeliest forms, and some that were built by rule, with the charge +2, +1 or 0. In each charge that it held, it also relaxed any new form among the lowest two that another learned potential found from those forms and 32 or more distortions. That search had two rounds, whose starts and forms are counted together, repeats included. The second had more and other distortions, and handed up to twice as many forms to r²SCAN. HSE06 relaxed the lowest of them and further starts, with the charge +2 or 0. Each charge's lowest state was then solved again, in every functional, with a free spin and a search for lower electronic states. A charge counts only if it stays at the defect. Its periodic images are removed by this study's own solution of Komsa and Pasquarello's model, with a Gaussian charge and a fitted dipole between layers of calculated permittivity, lined up at the far atoms. As a check, HSE06 relaxed each state again in a cell of twice the area, without that search. A layer's band edges are calculated apart, in the same functional on a k-mesh, and lined up by the potential at its inner atoms. They are the bulk material's, and lack a thin layer's confinement, though a monolayer's are those of the lone sheet. A crystal's have r²SCAN's shift from spin–orbit coupling, which nothing else has, and a glass's lie in the tails of its bands. No energy has vibrations or temperature.", "known_errors": "Against 10 measured levels of dangling bonds at Si and SiC under SiO₂, HSE06 was 0.58 eV off on average (28% of the gap). That failed our check, as it did no better between like cases than predicting no change. On Si its +1/0 levels were on average 0.31 eV too low (28%), and its 0/−1 levels 0.13 eV too high (12%). On SiC those of a C adatom over a second-layer C, which may not be the measured centre, were 2.01 eV too high (62%). Against 46 measured levels of main-group defects in bulk crystals, placed in the middle of such stacks' channels, HSE06 gave a value for 43, and was 0.13 eV off on average (7% of the gap). That missed our marks, but beat predicting no change between like cases. Against 24 measured levels of transition metals placed likewise, HSE06 was 0.18 eV off on average (13% of the gap). That passed our check. Against 9 measured levels in insulators, which are less surely assigned, HSE06 gave a value for 7, and was 0.54 eV off on average (8% of the insulator's calculated gap), mostly too low. That missed our marks, but beat predicting no change between like cases. Against 36 measured valence offsets at insulators, HSE06 was 0.73 eV off on average (36% of their size), mostly too low. That missed our marks, but beat predicting no change between like cases. HSE06's isotropic hyperfine couplings were a median of 22% from 9 measured ones. That missed our marks, but beat predicting no change between like cases. This stack's HSE06 barrier for holes from Ge into amorphous HfO₂, as a mean over its interfaces, is 0.86 eV (32%) under the median of 6 laboratories' measurements, which span 0.6 eV. This stack's HSE06 barrier for electrons from Ge into amorphous HfO₂, as a mean over its interfaces, is 1.05 eV (53%) over the median of 3 laboratories' measurements. A 4×4 k-mesh moved r²SCAN's formation energies of seven defects by up to 0.03 eV (about 1%) in a stack on Si that is 12 Å wide, and a Si vacancy's by 0.18 eV (about 5%) in one of 11 Å. The search for forms had one round unless the method says two, and it can miss a lower one, above all in a glass. After one round, a harder search put some charge over 0.1 eV lower in r²SCAN in 18 of 70 random defects, by 0.55 eV on average (19% of those formation energies) and up to 1.3. After two, a third round did so in 8 of 50 others, by 0.47 eV on average (23% of those formation energies) and up to 1.0. A state with fewer than two unpaired electrons had our DFT code's light search for lower electronic states, and its standard one lowered none of 180 such states. In 139 defects, VASP's r²SCAN levels on the same structures differed by 0.02 eV on average (0.8% of the first layer's HSE06 gap).", "notes": ["No vacancy was annealed. An ionic glass can close up around an ionised one, so charge +2 may reach lower forms, which would raise its levels. In two bulk cells of amorphous IGZO, anneals gained 0.5 to 0.9 eV, though much of that may have been the glass's own ageing.", "None of the other charges that were tried gave HSE06 a deep level in that range. This cell can't show a shallow level.", "The defect may have further levels in its own layer's wider gap, since a charge whose orbital lies in the bands of Ge can't be kept on it here."], "conventions": "Edges, levels and orbitals count from each functional's own valence edge of Ge, where that layer comes nearest to the defect. A formation energy has the Fermi level there, and exchanges atoms with O₂ molecules. Atoms keep their numbers in the clean stack. The near atoms' places count from the defect's centre, with z across the layers. Each is at its periodic image nearest that, so a bond may cross the cell's edge. An IAO charge is an atom's charge in our DFT code's intrinsic atomic orbitals.", "the_site_in_the_clean_stack_in_HSE06": {"atoms": [{"atom": "O173", "bonds_angstrom": ["Hf 2.024", "Hf 2.095", "Hf 2.145"], "bond_angles_degrees": [105.7, 111.1, 128.8], "iao_charge": -0.76}], "distances_between_its_neighbours_angstrom": [3.38, 3.4, 3.76]}, "band_edges_eV": {"HSE06": {"Ge": {"valence": 0.0, "conduction": 0.67}, "amorphous HfO₂": {"valence": -1.76, "conduction": 3.8}}, "HISS": {"Ge": {"valence": 0.0, "conduction": 0.93}, "amorphous HfO₂": {"valence": -2.07, "conduction": 4.29}}, "TASK": {"Ge": {"valence": 0.0, "conduction": 0.73}, "amorphous HfO₂": {"valence": -1.33, "conduction": 3.99}}, "r²SCAN": {"Ge": {"valence": 0.0, "conduction": 0.26}, "amorphous HfO₂": {"valence": -1.22, "conduction": 3.22}}, "G₀W₀ from HSE06, in the bulk crystal, on HSE06's scale, with no like correction to the defect's levels": {"known_error": "G₀W₀'s edges aren't shown to be better than the hybrids'.", "Ge": {"valence": -0.51, "conduction": 0.27}}}, "lowest held charges as the Fermi level rises through the gap of Ge": {"HSE06": ["+2"], "HISS": ["+2"], "TASK": ["+2"], "r²SCAN": ["+2"]}, "charge_states": [{"charge": "+2", "formation_energy_eV": {"HSE06": 2.61, "HISS": 2.57, "r²SCAN": 3.34}, "in_HSE06": {"net_spin_moment_mu_B": 0, "atoms": [{"atom": "Hf162", "bonds_angstrom": {"O213": 1.954, "O206": 1.997, "O155": 2.085, "O103": 2.132, "O102": 2.153}, "iao_charge": 1.61, "iao_charge_in_the_clean_stack": 1.59}, {"atom": "Hf189", "bonds_angstrom": {"O198": 2.02, "O215": 2.044, "O124": 2.047, "O155": 2.08, "O132": 2.083, "O143": 2.117}, "iao_charge": 1.47, "iao_charge_in_the_clean_stack": 1.46}, {"atom": "Hf153", "bonds_angstrom": {"O192": 2.034, "O156": 2.041, "O178": 2.089, "O198": 2.186, "O204": 2.268, "O125": 2.302, "O158": 2.346}, "iao_charge": 1.55, "iao_charge_in_the_clean_stack": 1.56}], "distances_across_the_defect_angstrom": {"Hf189–Hf153": 3.6, "Hf162–Hf189": 3.94, "Hf162–Hf153": 4.42}, "new_bonds_angstrom": {"O103–Hf199": 2.66}, "largest_move_of_a_host_atom_angstrom": {"within 5 Å": 0.59, "beyond": 0.22}, "included_correction_for_periodic_images_eV": 0.18, "near_atoms_angstrom": {"O155": [1.12, 1.27, 1.05], "O204": [-0.65, -1.77, -1.03], "Hf189": [0.58, 1.97, -0.83], "Hf153": [-2.27, -0.23, -0.66], "O198": [-1.31, 1.58, -1.43], "Hf162": [1.01, -0.41, 2.29], "O178": [-2.1, -1.05, 1.25], "O213": [0.15, -2.07, 1.73], "O158": [-2.11, 1.38, 1.03], "O124": [0.88, 0.82, -2.49], "O170": [2.82, -0.32, -0.84], "Hf166": [0.65, -1.17, -2.83], "Hf147": [0.31, -3.35, -0.03], "O179": [1.71, -2.54, -1.47], "O206": [2.9, -0.57, 1.69], "O103": [-0.68, 0.31, 3.39], "O125": [-1.87, -0.72, -2.88], "O132": [2.61, 2.43, -0.76], "O215": [0.27, 3.75, 0.13], "O192": [-3.32, -1.95, -0.97], "O156": [-3.8, 0.94, -1.36], "O143": [0.83, 3.39, -2.38], "O102": [1.23, -1.06, 4.33]}}, "change of HSE06's formation energy in a cell of twice the area, eV": 0.04}], "to_add_to_HSE06's_formation_energies_eV": {"with O from amorphous HfO₂ that is in equilibrium with the element Hf": -5.2}, "charges_tried_and_not_held": {"HSE06": {"0": "an electron lay in the stack's own empty states, wholly or in part"}, "r²SCAN": {"+1": "an electron lay in the stack's own empty states, wholly or in part", "0": "an electron lay in the stack's own empty states, wholly or in part"}}, "agreement_of_the_functionals": {"formation_energies_of_one_sign": "1 of 1"}, "run_times": ["r²SCAN relaxation in our DFT code (215 atoms): 202 s on 16 vCPUs (AMD EPYC).", "search of the defect's forms with the learned potential PET-MAD, 2 runs (214 atoms): 225 to 239 s each on 16 vCPUs (AMD EPYC).", "r²SCAN single point with a search for lower states in our DFT code (215 atoms): 225 s on 32 vCPUs (AMD EPYC).", "r²SCAN rough single points on the proposed forms in our DFT code (214 atoms): 208 s on 16 vCPUs (Intel Xeon 6975P-C).", "r²SCAN relaxation in our DFT code, 9 runs (214 to 215 atoms): 15 to 29 s each on one H100.", "relaxations with a learned potential, and not DFT, 2 runs (214 atoms): 9 to 16 s each on one shared H100.", "r²SCAN single point with a search for lower states in our DFT code (214 atoms): 18 s on one H100.", "HSE06 relaxation in our DFT code (215 atoms): 27 s on one H200.", "HSE06 single point with a search for lower states in our DFT code (215 atoms): 64 s on one H200.", "HSE06 relaxation in our DFT code, 4 runs (214 to 430 atoms): 26 to 72 s each on one H100.", "HSE06 single point with a search for lower states in our DFT code (214 atoms): 68 s on one H100.", "HISS single point with a search for lower states in our DFT code (214 atoms): 84 s on one H100.", "HISS single point with a search for lower states in our DFT code (215 atoms): 97 s on one H200.", "TASK single point with a search for lower states in our DFT code (214 atoms): 19 s on one H100.", "TASK single point with a search for lower states in our DFT code (215 atoms): 187 s on 32 vCPUs (AMD EPYC)."]}